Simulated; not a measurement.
{"formula": "CuMnInTe3", "space_group": "Cm", "property": "band gap", "method": {"name": "HSE06, without phonons or spin–orbit coupling, but for the values that name the coupling", "program": "dft", "known_error": "In our tests on 44 magnetic insulators of 3d metals, HSE06 missed the measured gap, mostly an edge of absorption, by 0.7 eV on average, and was usually too wide."}, "notes": ["Whether the gap is direct is judged in the zone of the magnetic cell, which is twice as large as the crystal's primitive cell and folds its bands.", "That is with the moments along c, and is only an estimate, since a magnet's band edges may be other states in the two methods.", "The remaining notes are on the crystal's structure and ground state.", "r²SCAN+rVV10 can choose the wrong magnetic order, or give one to a crystal that really has none."], "values": {"band_gap_eV": 1.56, "gap_type": "direct", "least_direct_gap_eV": 1.56, "band_gap_with_spin_orbit_eV": 1.46}, "structure": {"cell": {"a": 14.604, "b": 4.397, "c": 6.221, "beta": 115.18}, "sites": [["Cu", "2a", 0, 0, 0], ["Mn", "2a", 0.3388, 0, 0.3271], ["In", "2a", 0.6647, 0, 0.6404], ["Te", "2a", 0.161, 0, 0.924], ["Te", "2a", 0.4959, 0, 0.2074], ["Te", "2a", 0.8464, 0, 0.5891]], "relaxed_in": "r²SCAN+rVV10", "starting_structure": "a calculated one from the Materials Project"}, "ground_state": {"method": "r²SCAN+rVV10", "program": "dft", "energy_above_hull_meV_per_atom": 24, "band_gap_eV": 1.0, "band_gap_with_spin_orbit_eV": 0.91, "magnetic_order": "antiferromagnetic"}, "notes_on_the_results": {"notes": ["The gap with spin–orbit coupling is HSE06's, less the 0.10 eV that the coupling takes from the gap in r²SCAN+rVV10 on this structure."]}, "run_times": {"this_property": ["HSE06 single point with band energies (12 atoms, 24 k-points, bands at 8 k-points, spin-polarised): 2.0 min on 16 vCPUs (AMD EPYC)."]}}